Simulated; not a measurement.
{"formula": "Cu3GaAl2Se6", "space_group": "C2", "property": "Seebeck coefficient against doping and temperature", "of": {"carriers": "holes"}, "method": {"name": "Boltzmann equation at a constant relaxation time, on HSE06's bands with spin–orbit coupling, as our own script fitted them to its levels and r²SCAN's", "program": "The DFT code and BoltzTraP2 26.3.1", "known_error": "In our only tests with gaps over 1 eV in r²SCAN, on three oxides and TiCoSb, whose gaps reach 2.2 eV, it fell short of all 14 measured coefficients, typically by a third. Our checks add no k-points between the lines that a note describes, so a value can occasionally be off by several times what they show, above all where many bands cross near an edge, as in a supercell."}, "notes": ["Each mass is that of one parabolic band with as many holes and the same conductivity or Seebeck coefficient.", "The values without an axis are for grains of all orientations side by side. In so low a symmetry the axes are the conductivity's principal ones, which are found anew at each doping and temperature.", "While one sign of carrier conducts, the coefficient depends on how the relaxation time changes with energy, and not on its length. The second set of values has scattering in proportion to the density of states, which in doped crystals missed measurements by more, nearly always falling short, and sometimes had the wrong sign.", "Doping only moves the Fermi level in the static crystal's bands, which is crude at 10²¹ per cm³. Phonon drag and polarons are left out, and whether the crystal can be so doped or so heated isn't calculated.", "The remaining notes are on the crystal's structure and ground state.", "r²SCAN puts Cu's and Ag's filled d levels too high, so such a compound's gap is typically 0.6 to 1.1 eV too narrow, and can close."], "structure": {"cell": {"a": 7.919, "b": 11.061, "c": 12.521, "beta": 108.43}, "sites": [["Cu", "2a", 0, 0, 0], ["Cu", "2b", 0, 0.2517, 0.5], ["Cu", "4c", 0.1665, 0.5008, 0.3336], ["Cu", "4c", 0.1666, 0.75, 0.8328], ["Ga", "4c", 0.1668, 0.2505, 0.8337], ["Al", "2a", 0, 0.5005, 0], ["Al", "2b", 0, 0.7507, 0.5], ["Al", "4c", 0.1669, 1.0006, 0.3334], ["Se", "4c", 0.0822, 0.6245, 0.1665], ["Se", "4c", 0.0814, 0.8758, 0.6656], ["Se", "4c", 0.0834, 0.3765, 0.6662], ["Se", "4c", 0.0845, 0.1244, 0.1669], ["Se", "4c", 0.25, 0.3762, 0.0013], ["Se", "4c", 0.2495, 0.626, 0.5011]], "relaxed_in": "r²SCAN", "starting_structure": "a guess, made by putting other elements into another crystal's structure, and relaxing or resizing it with learned potentials"}, "values": {"net_doping_per_cm3": [1e+18, 1e+19, 1e+20, 1e+21], "seebeck_coefficient_microvolt_per_K": {"300 K": [473, 286, 147, 58], "600 K": [623, 427, 246, 111], "900 K": [704, 506, 314, 151]}, "seebeck_coefficient_with_scattering_by_density_of_states_microvolt_per_K": {"300 K": [363, 177, 61, 13], "600 K": [499, 304, 136, 36], "900 K": [583, 386, 200, 63]}, "seebeck_coefficient_by_axis_microvolt_per_K": {"best conducting": {"300 K": [447, 262, 141, 59], "600 K": [616, 420, 245, 110], "900 K": [701, 503, 312, 148]}, "second": {"300 K": [494, 305, 152, 59], "600 K": [632, 436, 251, 111], "900 K": [708, 510, 317, 151]}, "third": {"300 K": [491, 301, 147, 55], "600 K": [623, 427, 242, 113], "900 K": [703, 505, 313, 155]}}, "conductivity_over_relaxation_time_1e18_per_ohm_m_s": {"300 K": [0.041, 0.39, 3.4, 27], "600 K": [0.033, 0.33, 3.1, 26], "900 K": [0.028, 0.28, 2.7, 23]}, "conductivity_over_relaxation_time_by_axis_1e18_per_ohm_m_s": {"best conducting": {"300 K": [0.053, 0.49, 3.7, 31], "600 K": [0.037, 0.37, 3.4, 29], "900 K": [0.031, 0.31, 3.0, 26]}, "second": {"300 K": [0.035, 0.35, 3.4, 28], "600 K": [0.032, 0.32, 3.1, 27], "900 K": [0.028, 0.28, 2.8, 24]}, "third": {"300 K": [0.034, 0.34, 3.2, 22], "600 K": [0.029, 0.29, 2.8, 22], "900 K": [0.025, 0.25, 2.4, 21]}}, "undoped_seebeck_coefficient_microvolt_per_K": {"900 K": -705}, "undoped_seebeck_coefficient_with_scattering_by_density_of_states_microvolt_per_K": {"900 K": -1040}, "undoped_seebeck_coefficient_by_axis_microvolt_per_K": {"best conducting": {"900 K": -715}, "second": {"900 K": -675}, "third": {"900 K": -727}}, "undoped_conductivity_over_relaxation_time_1e18_per_ohm_m_s": {"900 K": 4.1e-05}, "undoped_conductivity_over_relaxation_time_by_axis_1e18_per_ohm_m_s": {"best conducting": {"900 K": 4.2e-05}, "second": {"900 K": 4.2e-05}, "third": {"900 K": 3.9e-05}}, "undoped_carriers_of_each_sign_per_cm3": {"900 K": 240000000000000.0}, "fermi_level_below_the_valence_band_top_eV": {"300 K": [-0.07, 0.0, 0.08, 0.25], "600 K": [-0.22, -0.1, 0.03, 0.23], "900 K": [-0.4, -0.22, -0.04, 0.19]}, "conductivity_mass_in_electron_masses": {"300 K": [0.69, 0.72, 0.82, 1.0], "600 K": [0.86, 0.86, 0.9, 1.1], "900 K": [1.0, 1.0, 1.0, 1.2]}, "seebeck_mass_in_electron_masses": {"300 K": [0.85, 0.91, 1.3, 2.0], "600 K": [1.4, 1.4, 1.5, 2.0], "900 K": [1.7, 1.7, 1.8, 2.1]}, "highest_power_factor_over_relaxation_time_1e10_W_per_m_K2_s": {"300 K": 9.0, "600 K": 32, "900 K": 54}, "doping_at_that_power_factor_per_cm3": {"300 K": 1e+21, "600 K": 1e+21, "900 K": 1e+21}, "seebeck_coefficient_at_that_power_factor_microvolt_per_K": {"300 K": 58, "600 K": 111, "900 K": 151}, "with_a_coefficient_of_at_least_100_microvolt_per_K": {"highest_power_factor_over_relaxation_time_1e10_W_per_m_K2_s": {"300 K": 8.8}, "doping_at_that_power_factor_per_cm3": {"300 K": 3e+20}, "seebeck_coefficient_at_that_power_factor_microvolt_per_K": {"300 K": 100}}, "gap_of_these_bands_eV": 1.87}, "ground_state": {"method": "r²SCAN", "program": "dft", "energy_above_hull_meV_per_atom": 1, "magnetic_order": "none"}, "notes_on_the_results": {"notes": ["The bands are r²SCAN's, corrected by a fit to HSE06's own levels at 34 k-points. Near the edges the fit misses a point that is left out of it by about 5 meV, on average.", "The bands have a gap of 1.87 eV, against a gap of 1.10 eV in r²SCAN with spin–orbit coupling.", "Within 0.3 eV of their top, the valence bands have maxima at Γ (one valley), at Γ (one valley, 0.08 eV lower), at Γ (one valley, 0.27 eV lower) and at a point near k = (0, 0, 0.33) (2 valleys, in one spin–orbit branch, 0.29 eV lower). Here k is in the reciprocal axes of the conventional cell. Valleys with a barrier of under 15 meV between them count as one. Where the coupling parts the spins, a valley that is named for a point may lie beside it. Where two bands cross, the interpolation can make the crossing look like a valley.", "The sums count the calculated bands' states within 1.2 eV of the band edges, with BoltzTraP2's limit on the Fermi function's argument (fd._FD_XMAX) set to 60. For the second set, our script finds the mean squared velocity at each energy in bins of 0.005 meV, on up to eight randomly shifted k-meshes.", "BoltzTraP2 interpolated the bands from 1,944 k-points that symmetry leaves distinct, and misses further points near the edges by about 1 meV. The crystal's lattice planes lie up to 11.9 Å apart, so each k-point near a band edge was put on a line of 16 across the zone, at right angles to those planes. As a check, the sums were repeated with lines of half as many, and with a Fourier series that is smoother from one line to the next, each time with other random shifts. That changes the given tables of Seebeck coefficients and conductivities by 2% or less, with a coefficient's size taken as at least 86 μV/K and at most 500.", "The undoped values hang on the gap, and the coefficient above all on the assumption that electrons and holes have the same relaxation time. At 900 K they hold only for a perfect crystal, since a real one's defects can outnumber so few carriers. At 300 and 600 K so few carriers cross the gap that they aren't given.", "The highest power factor is sought among the dopings of 10¹⁷ to 10²¹ per cm³ that give the coefficient the carriers' own sign, and leave the Fermi level within 0.5 eV of the gap. At 300, 600 and 900 K it is still rising at one of those limits. At 300 K its coefficient is under 100 μV/K in size, so the carriers' own conduction of heat would leave a poor thermoelectric."]}, "run_times": {"this_property": ["r²SCAN+SOC single point with band energies, 12 runs (24 atoms, 24 k-points): from 59 s (bands at 25 k-points) to 3.5 min (bands at 33 k-points) on 16 vCPUs, summing to 28 min.", "Gaussian-process model of a hybrid's correction to the bands, 3 runs: 1 to 2 s each on 4 vCPUs (AMD EPYC), summing to 5 s.", "HSE06+SOC single point with band energies, 5 runs (24 atoms, 9 k-points, bands at 6 k-points, light settings): 5.8 to 8.3 min each on 32 vCPUs (Intel Xeon), summing to 37 min.", "r²SCAN+SOC single point with band energies, 36 runs (24 atoms, 24 k-points): from 2.0 min to 20 min (both of those: bands at 47 k-points) on 16 vCPUs (Intel Xeon), summing to 3.2 h.", "BoltzTraP2, band interpolation and Boltzmann transport, 3 runs (24 atoms, 32 bands): from 35 s (976 irreducible k-points) to 60 s (1,944 irreducible k-points) on 4 vCPUs, summing to 2.5 min.", "BoltzTraP2, band interpolation and search for valleys (24 atoms, 32 bands, 255 irreducible k-points): 6 s on 4 vCPUs (Intel Xeon).", "Together these used 78 vCPU-hours."]}}